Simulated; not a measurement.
{"formula": "BaMg4Ga2", "space_group": "Cmmm", "property": "relaxed structure and formation energy", "method": {"name": "r²SCAN", "program": "dft", "known_error": "On alloys and other crystals with few anions or none in our tests, it missed measured formation enthalpies by 0.05 eV per atom and volumes by 1.5% on average. Its competing phases and elements may have used one too. Put on one zero, their energies agreed within 0.13 meV per atom in nine of ten, but about one magnetic run in fifty ended in another state."}, "notes": ["A learned potential took the relaxation's first steps, and DFT finished it. No distortion of lower symmetry was looked for, except any that an order of spins or orbitals brings, so the crystal may be unstable against one.", "The hull is built from a list of measured and predicted phases of these elements, in the same method. Most of those were relaxed by a learned potential and then loosely by DFT, which in a few left the potential's cell as it was.", "The states at the Fermi level are averaged over about 0.1 eV.", "A label such as Mg1 counts that element's sites, in the structure's order.", "The formation energy is relative to bcc Ba, hcp Mg and α-Ga.", "Our list of phases has no other structure of this formula, so none was compared."], "values": {"formation_energy_eV_per_atom": -0.271, "energy_above_hull_meV_per_atom": 21, "cohesive_energy_eV_per_atom": 2.35, "band_gap_eV": 0.0, "states_at_fermi_level_per_eV_per_atom": 0.46, "unenhanced_sommerfeld_coefficient_mJ_per_K2_per_mol_of_atoms": 1.09, "density_g_per_cm3": 3.56, "volume_Å3_per_atom": 24.94, "magnetic_order": "none", "dimensions_of_bonding": 3, "is_polar": false, "nearest_neighbours_Å": {"Ga–Ga": 2.65, "Mg–Ga": 2.81, "Ba–Ga": 3.58}, "neighbours": {"Ba": "8 Ga at 3.58 Å and 8 Mg (4 at 3.70 and 4 at 3.71 Å)", "Mg1": "2 Ga at 2.82 Å (114° apart), 8 Mg (4 at 3.19 and 4 at 3.33 Å) and 2 Ba at 3.70 Å [distorted cuboctahedron]", "Mg2": "2 Ga at 2.81 Å (113° apart), 8 Mg (2 at 3.18, 2 at 3.19 and 4 at 3.33 Å) and 2 Ba at 3.71 Å [1 more Ga at 3.69 Å]", "Ga": "1 Ga at 2.65 Å, 4 Mg (2 at 2.81 and 2 at 2.82 Å) and 4 Ba at 3.58 Å"}, "lowest_mixture_of_other_formulas": [{"formula": "BaMg5Ga2", "space_group": "Immm", "share_of_atoms": 0.762, "formation_energy_eV_per_atom": -0.261, "structure_is_from": "OQMD"}, {"formula": "BaMg2Ga2", "space_group": "I4/mmm", "share_of_atoms": 0.238, "formation_energy_eV_per_atom": -0.389, "structure_is_from": "OQMD"}], "energy_above_that_mixture_meV_per_atom": 21}, "structure": {"cell": {"a": 4.699, "b": 15.766, "c": 4.713}, "sites": [["Ba", "2a", 0, 0, 0], ["Mg", "4i", 0, 0.3183, 0], ["Mg", "4j", 0, 0.1821, 0.5], ["Ga", "4j", 0, 0.416, 0.5]], "relaxed_in": "r²SCAN", "before_relaxation": {"source": "a calculated one from the Alexandria database", "space_group": "Cmmm", "cell": {"a": 4.684, "b": 16.125, "c": 4.694}, "sites": [["Ba", "2a", 0, 0, 0], ["Mg", "4i", 0, 0.3178, 0], ["Mg", "4j", 0, 0.1819, 0.5], ["Ga", "4j", 0, 0.4171, 0.5]]}}, "notes_on_the_results": {"notes": ["The relaxed crystal is itself among the listed phases, one from Alexandria.", "No moments survive from a start with parallel spins."]}, "run_times": {"relaxation_and_ground_state": ["The learned potential PET-MAD, first guess at the structure, which DFT may not use (7 atoms): 11 s on 4 vCPUs (AMD EPYC).", "r²SCAN single point, 4 runs (7 atoms): from 9 s (216 k-points, light settings) to 17 s (576 k-points) on 4 vCPUs (AMD EPYC), summing to 58 s.", "r²SCAN relaxation (7 atoms, 224 k-points, 5 steps): 10 s on 16 vCPUs (AMD EPYC).", "r²SCAN single point with band energies (7 atoms, 280 k-points, bands at 238 k-points): 9 s on 16 vCPUs (AMD EPYC).", "Together these used 9.7 vCPU-minutes."]}}